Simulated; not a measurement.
{"formula": "Ti8GeSb2", "space_group": "C2/m", "property": "electric field gradients and quadrupole couplings", "method": {"name": "r²SCAN", "program": "dft", "known_error": "In our tests on 74 crystals, none a known magnet or with a U, 83 quadrupole couplings lay typically 10% from the measured ones, but small ones can be far off, and in four salts with nearly degenerate d orbitals Fe's Mössbauer splittings were mostly 1.6 to 3 times too large."}, "notes": ["The gradients are for atoms at rest. Vzz is the tensor's principal value of largest size. A coupling is the size of eQVzz/h, for the isotope's tabulated quadrupole moment Q (Stone, IAEA, INDC(NDS)-0833, 2021). A site's number counts its element's sites in the structure's order.", "Spin–orbit coupling is left out, which can move the gradients at and beside Sb. In our tests it moved some heavy elements' by next to nothing, and Bi's in Bi₂Se₃ by over half.", "The remaining notes are on the crystal's structure and ground state.", "r²SCAN can give a metal moments that are too large, or that the real one lacks, and can choose the wrong order."], "caution": "Some of these results are doubtful; see the notes after them.", "structure": {"cell": {"a": 15.746, "b": 4.713, "c": 5.187, "beta": 94.72}, "sites": [["Ti", "4i", 0.0862, 0, 0.5433], ["Ti", "4i", 0.1675, 0, 0.0996], ["Ti", "4i", 0.2659, 0, 0.6656], ["Ti", "4i", 0.4581, 0, 0.7456], ["Ge", "2a", 0, 0, 0], ["Sb", "4i", 0.3485, 0, 0.2104]], "relaxed_in": "r²SCAN", "starting_structure": "a calculated one from the Alexandria database"}, "values": {"sites": {"Ti1": {"Vzz_1e21_V_per_m2": -1.71, "asymmetry": 0.49, "isotope": "49Ti", "quadrupole_coupling_size_MHz": 10.2, "highest_NQR_line_MHz": 2.14}, "Ti2": {"Vzz_1e21_V_per_m2": -3.49, "asymmetry": 0.0, "isotope": "49Ti", "quadrupole_coupling_size_MHz": 20.9, "highest_NQR_line_MHz": 4.47}, "Ti3": {"Vzz_1e21_V_per_m2": -1.43, "asymmetry": 0.08, "isotope": "49Ti", "quadrupole_coupling_size_MHz": 8.57, "highest_NQR_line_MHz": 1.83}, "Ti4": {"Vzz_1e21_V_per_m2": 2.36, "asymmetry": 0.94, "isotope": "49Ti", "quadrupole_coupling_size_MHz": 14.1, "highest_NQR_line_MHz": 2.73}, "Ge": {"Vzz_1e21_V_per_m2": 4.3, "asymmetry": 0.95, "isotope": "73Ge", "quadrupole_coupling_size_MHz": 20.4, "highest_NQR_line_MHz": 3.13}, "Sb": {"Vzz_1e21_V_per_m2": -4.2, "asymmetry": 0.72, "Vzz_axis": "along b", "isotope": "121Sb", "quadrupole_coupling_size_MHz": 55.2, "highest_NQR_line_MHz": 15.3}}}, "ground_state": {"method": "r²SCAN", "program": "dft", "energy_above_hull_meV_per_atom": 85, "magnetic_order": "ferrimagnetic"}, "notes_on_the_results": {"notes": ["By Löwdin's projections, Sb's p orbital along the axis of Vzz holds 1.29 electrons, and the two across it 1.27 each on average. These counts move charge from anions to cations, so they compare only between sites with like neighbours, and to about 0.03 electron. In our tests an imbalance of under 0.2 electron followed the gradient poorly.", "At Ti1, Ti2, Ti3, Ti4 and Ge, a coarser mesh of k-points may change the gradient by up to a quarter, or by 0.04 × 10²¹ V/m² where it is small.", "The gradients are those of the magnetic state, whose order, uneven filling of the orbitals or slight distortion can give a site a gradient or an asymmetry that the structure's symmetry forbids. Where it makes a site's atoms differ, the largest is given. Vzz runs from −4.20 to −4.07 at Sb, from −1.71 to −1.29 at Ti1, from −3.49 to −3.37 at Ti2, from −1.43 to −1.39 at Ti3 and from +1.74 to +2.36 at Ti4. An NQR line leaves out the hyperfine field of that order, which would split it.", "Where the asymmetry is near 1, Vzz's sign and axis say little.", "The remaining notes are on the crystal's structure and ground state.", "In its magnetic order, a distortion shifts atoms by up to 0.01 Å, which is averaged out in the structure that is given."]}, "run_times": {"this_property": ["r²SCAN single point with electric field gradients, 2 runs (11 atoms, spin-polarised): 87 s (480 k-points) and 4.6 min (972 k-points) on 16 vCPUs.", "r²SCAN single point (11 atoms, 480 k-points, spin-polarised): 2.1 min on 16 vCPUs (AMD EPYC).", "Together these used 2.2 vCPU-hours."]}}